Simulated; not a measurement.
{"formula": "Sr2CaAsCl3", "space_group": "P4/mmm", "property": "spin–orbit splittings at the band edges", "method": {"name": "r²SCAN with spin–orbit coupling", "program": "dft", "known_error": "In our tests on 11 semiconductors with no atom heavier than tellurium, r²SCAN's split-off energies were typically 5% under the measured ones (in Carrier and Wei, arXiv:cond-mat/0403409), while its gaps are usually too narrow, and its spin splittings have had only one test against measurement (Sakano et al., arXiv:1205.3005)."}, "notes": ["The bands, and so the gap, were made self-consistent with spin–orbit coupling, with no atom moved.", "The crystal has an inversion, which with time reversal keeps every level twofold, so no band's spins are split.", "The remaining notes are on the crystal's structure and ground state.", "The gap in r²SCAN+rVV10 is typically 20 to 30% too narrow, by our tests."], "values": {"r²SCAN_gap_without_the_coupling_eV": 1.89, "r²SCAN_gap_with_the_coupling_eV": 1.83, "valence_top_at": "Γ", "conduction_bottom_at": "Γ", "valence_spin_splitting_meV": 0, "valence_spin_splitting_coefficient_α_eV_Å": 0, "conduction_spin_splitting_meV": 0, "conduction_spin_splitting_coefficient_α_eV_Å": 0}, "structure": {"cell": {"a": 6.006, "c": 5.851}, "sites": [["Sr", "2e", 0, 0.5, 0.5], ["Ca", "1a", 0, 0, 0], ["As", "1b", 0, 0, 0.5], ["Cl", "1d", 0.5, 0.5, 0.5], ["Cl", "2f", 0, 0.5, 0]], "relaxed_in": "r²SCAN+rVV10", "starting_structure": "a calculated one from the Open Quantum Materials Database"}, "ground_state": {"method": "r²SCAN+rVV10", "program": "dft", "energy_above_hull_meV_per_atom": 36, "magnetic_order": "none"}, "notes_on_the_results": {"notes": ["Without the coupling, the conduction edge at Γ has three levels within 9.9 meV. With it, the second pair of levels there lies 2.8 meV higher than the first, and the third 12 meV higher. The closest fit to one threefold level has a split-off energy of 3.7 meV. That doesn't count as a value, since unrelated levels can fit so small an energy by chance.", "Without the coupling, the valence edge isn't a threefold level that lies clear of the other bands, so it gets no split-off energy."]}, "run_times": {"this_property": ["r²SCAN single point, 2 runs (7 atoms): 6 s (48 k-points) and 9 s (180 k-points) on 4 vCPUs (Intel Xeon).", "r²SCAN single point with band energies, 2 runs (7 atoms, 48 k-points): 8 s (bands at 3 k-points) and 14 s (bands at 54 k-points) on 4 vCPUs (Intel Xeon).", "r²SCAN+SOC single point with band energies (7 atoms, 48 k-points, with a search for the band edges over many further k-points): 5 s on 16 vCPUs (Intel Xeon).", "Together these used 3.8 vCPU-minutes."]}}